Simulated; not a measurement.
{"formula": "La2Zn2In", "space_group": "Cmmm", "property": "orbital make-up of the electronic states", "method": {"name": "r²SCAN, with Löwdin's projections of the states", "program": "our DFT code", "known_error": "In our tests on 61 crystals, our DFT code and VASP agreed within 0.05 eV on a centre and 1 point on a share nine times in ten, but another choice of orbitals often changes a share by 10 to 60% of itself, and typically moves a centre by 0.1 eV, or by 0.3 for an early metal's d and 0.7 for a metal's p."}, "notes": ["Our DFT code projects the states on free atoms' orbitals, made orthogonal by Löwdin's method, and our own script averages over energy, so counts and shares are approximate.", "A shell's centre is the mean energy of the middle 80% of its filled states, over all its element's atoms, and its marks are the means around their 10% and 90% points. Its count includes its share of the bonds, so a formally empty shell has one too.", "In our tests against measurement (in arXiv:1505.05245 and arXiv:2007.11150), r²SCAN put the d states of Zn and Cd 1.6 to 3.2 eV too high.", "Energies are from the Fermi level, and states are counted down to −12 eV, or −17 for La 5d, Zn 3d, In 5s and In 5p. A shell may have gaps between its marks, so its centre is a mean and needn't be a level. Weight in a distant band can pull a mark far out, and the centre too.", "Densities of states are of both spins, and are converged to about 5%, except beside narrow peaks and in dips. Those at the Fermi level are averaged over about 0.1 eV, so beside a steep edge they take in its tail.", "The rest of the states lies in shells that aren't named, such as most elements' outer s, or in no orbital, as between the atoms. Most metals' empty p shells aren't projected on, so their neighbours' counts and shares take in part of that weight.", "The d shell of La is wide enough to take in part of the neighbours' states, so its weight in the filled states and at the Fermi level can be too high.", "The f shell of La is empty in the free atom, so its count is mixed in from other states, and its weight in the filled states and at the Fermi level depends much on the projection.", "These states are calculated without spin–orbit coupling, which would split In 5p."], "caution": "The crystal's structure or ground state is in some doubt; see the notes after the results.", "structure": {"cell": {"a": 4.593, "b": 14.288, "c": 3.946}, "sites": [["La", "4i", 0, 0.1225, 0], ["Zn", "4j", 0, 0.2966, 0.5], ["In", "2c", 0.5, 0, 0.5]], "relaxed_in": "r²SCAN", "starting_structure": "a calculated one from the Alexandria database"}, "values": {"filled_shells": {"La 5d": {"electrons_per_atom": 2.5, "centre_eV": -1.67, "lower_mark_eV": -5.2, "upper_mark_eV": -0.2}, "La 4f": {"electrons_per_atom": 0.1, "centre_eV": -1.04, "lower_mark_eV": -4.1, "upper_mark_eV": -0.1}, "Zn 3d": {"electrons_per_atom": 9.9, "centre_eV": -7.29, "lower_mark_eV": -7.6, "upper_mark_eV": -7.0}, "In 5s": {"electrons_per_atom": 1.3, "centre_eV": -5.3, "lower_mark_eV": -6.7, "upper_mark_eV": -2.7}, "In 5p": {"electrons_per_atom": 2.3, "centre_eV": -1.44, "lower_mark_eV": -4.2, "upper_mark_eV": -0.4}}, "states_at_the_fermi_level_per_eV_per_atom": 0.89, "mean_states_per_eV_per_atom_in_ranges_from_the_fermi_level": {"−1.5 to 0 eV": 0.75, "−0.3 to 0 eV": 0.85, "0 to 0.3 eV": 0.94, "0 to 1.5 eV": 0.72}, "shares_at_the_fermi_level_percent": {"La 5d": 64, "In 5p": 13, "La 4f": 6, "In 5s": 1, "Zn 3d": 1, "the rest": 16}, "states_at_the_fermi_level_per_eV_per_atom_of_its_element": {"La 5d": 1.41, "La 4f": 0.13, "Zn 3d": 0.016, "In 5s": 0.037, "In 5p": 0.59}}, "ground_state": {"method": "r²SCAN", "program": "our DFT code", "energy_above_hull_meV_per_atom": 22, "magnetic_order": "ferromagnetic", "kind_of_order_is_decided_in_this_method": false}, "notes_on_the_results": {"notes": ["Within 1.5 eV of the Fermi level the density of states, per eV and atom and averaged over about 0.1 eV, is highest (1.30) at the upper end of that range. Within 1.5 eV of the Fermi level it is lowest (0.45) at +0.80 eV.", "The remaining notes are on the crystal's structure and ground state.", "The magnetic order is undecided, since the lowest states are too close to rank with confidence. DFT often gives a metal weak moments that the real one lacks, so this one's may not be real."]}, "run_times": {"this_property": ["Our DFT code, r²SCAN single point with density of states (5 atoms, 576 k-points, 3,825-point k-mesh for the density of states, spin-polarised): 46 s on 16 vCPUs (AMD EPYC)."]}}